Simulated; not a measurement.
{"material": "amorphous Sb₁₀Ge₇Se₈₃", "nominal_atomic_percent": {"Ge": 7.0, "Sb": 10.0, "Se": 83.0}, "how_its_cells_were_made": "A learned potential (a NEP) cooled 6 melts of about 100 atoms (starting temperature 1200 K) at 0.7 K/ps, under 0.3 GPa, and another, PET-MAD, annealed them. VASP, in r²SCAN+rVV10 without spin, then relaxed each glass's atoms and volume at 0 K. The melts were cooled under a load, which was chosen to bring six trial glasses near their measured densities. So fast a quench leaves more disorder than a real glass has, and the composition may really crystallise or unmix.", "cell": "Number 3 of 6. One cell's values scatter about the glass's.", "atoms_in_the_cell": {"Ge": 7, "Sb": 10, "Se": 83}, "structure": {"method": "A learned potential's quench, last relaxed in r²SCAN+rVV10 by our DFT code.", "cubic_cell_side_angstrom": 14.53, "positions_angstrom": {"Ge": [[9.94, 1.47, 4.53], [11.96, 3.79, 2.46], [3.19, 6.31, 2.58], [8.67, 3.59, 7.24], [3.05, 1.27, 0.38], [0.38, 4.81, 2.6], [2.95, 3.39, 12.13]], "Sb": [[0.3, 10.88, 1.42], [11.19, 7.92, 4.45], [7.97, 14.39, 8.45], [4.93, 13.11, 9.76], [0.72, 11.82, 6.47], [9.17, 4.65, 11.22], [12.12, 11.75, 8.22], [1.89, 4.77, 8.65], [5.38, 9.29, 7.45], [2.44, 10.04, 10.45]], "Se": [[7.05, 11.59, 3.93], [3.5, 0.11, 12.86], [0.99, 7.06, 2.04], [2.86, 10.32, 1.5], [7.13, 13.83, 10.88], [4.16, 9.73, 12.4], [3.73, 8.23, 9.1], [6.42, 5.68, 1.12], [13.37, 4.19, 7.95], [14.46, 12.09, 12.13], [8.57, 8.8, 1.91], [4.48, 7.36, 4.3], [11.17, 7.56, 13.28], [9.46, 6.06, 4.11], [6.3, 3.89, 14.15], [7.89, 2.34, 3.74], [11.61, 1.46, 2.86], [10.27, 0.01, 0.42], [1.48, 2.18, 8.97], [10.49, 0.47, 11.38], [14.25, 9.06, 14.22], [13.73, 3.72, 0.85], [3.69, 11.34, 14.09], [13.36, 11.48, 4.68], [9.0, 12.72, 3.38], [4.43, 6.82, 0.62], [13.72, 13.6, 9.25], [9.93, 13.38, 12.93], [14.2, 10.15, 8.25], [12.16, 3.71, 9.93], [10.89, 11.37, 10.47], [5.0, 1.47, 1.73], [1.28, 14.45, 1.33], [12.95, 10.42, 12.75], [13.27, 5.1, 11.45], [3.56, 5.61, 11.54], [0.3, 7.31, 6.98], [10.73, 2.86, 6.28], [2.0, 14.12, 3.51], [11.93, 7.05, 11.11], [4.31, 3.8, 8.28], [2.35, 10.16, 5.33], [14.25, 9.54, 3.61], [9.82, 9.3, 9.8], [0.8, 8.03, 10.92], [8.08, 2.8, 9.36], [2.49, 3.51, 14.45], [1.49, 5.45, 6.16], [4.06, 11.34, 6.56], [5.63, 5.45, 5.05], [6.64, 4.8, 12.0], [13.29, 0.14, 5.69], [9.89, 13.73, 5.34], [4.73, 1.83, 11.8], [10.91, 9.16, 2.18], [10.21, 3.51, 14.04], [5.56, 13.75, 1.55], [7.38, 8.17, 12.54], [10.87, 9.04, 7.72], [1.82, 6.86, 12.63], [12.77, 1.05, 12.07], [6.57, 10.88, 9.24], [12.63, 6.38, 7.46], [8.23, 6.52, 9.47], [7.81, 10.64, 0.74], [9.21, 5.92, 7.41], [2.54, 1.72, 6.29], [5.56, 5.58, 7.4], [8.04, 11.8, 7.66], [12.77, 0.7, 7.85], [2.6, 4.07, 3.21], [6.97, 2.48, 5.91], [8.76, 1.81, 0.22], [0.91, 1.39, 4.77], [8.4, 10.18, 12.98], [5.46, 14.47, 7.69], [9.06, 6.56, 13.41], [0.91, 2.59, 11.3], [5.26, 13.11, 3.83], [13.55, 13.93, 13.42], [13.23, 4.72, 4.27], [9.54, 9.55, 5.78], [10.04, 5.03, 1.9]]}}, "density": {"method": "The volume that VASP's r²SCAN+rVV10 gave after the learned potential's quench.", "known_error": "It was about 4% under the measured density in 32 chalcogenide glasses and films.", "g_per_cm3": 4.48}, "thermal_conductivity": {"method": "Calculated by the harmonic theory of Allen and Feldman, in r²SCAN+rVV10 without spin, by our plane-wave PAW DFT code. That relaxed the cell's atoms again at its volume, to 0.003 eV/Å, and found its force constants by perturbation theory, at 300 eV and Γ. They were interpolated to 4×4×4 wavevectors, with the long-ranged forces of the Born charges. A mode's diffusivity sums its couplings to the others by the heat flux, and we gave that sum's delta function a Gaussian's standard deviation of 0.35 meV, which is four spacings of the lower half of the modes. The modes have Bose–Einstein statistics, and the structure is frozen at every temperature. Anharmonicity, the long free paths of sound waves, any electrons' heat and a film's interfaces are left out.", "known_error": "It usually reads low, and it failed its check on changes. For about 35 chalcogenide glasses and films at room temperature, it gave a median of about 0.75 of the measured value, and 0.6 to 1.15 for eight in ten. Most bulk selenides read about 0.7, as did Ge₂Sb₂Te₅, the best-measured film, while one laboratory's films and two Te-rich glasses mostly read high. It followed the changes among bulk Ge–Ga–Se glasses, but among like tellurides it did worse than assuming none. Other temperatures are unchecked, and many such glasses soften or crystallise below 600 K.", "at_300_k_w_per_m_k": 0.136, "along_x_y_and_z_at_300_k_w_per_m_k": [0.124, 0.122, 0.162], "by_temperature_w_per_m_k": {"100 K": 0.126, "150 K": 0.132, "200 K": 0.134, "250 K": 0.135, "300 K": 0.136, "400 K": 0.137, "500 K": 0.137, "600 K": 0.137}}, "dielectric_response": {"method": "Perturbation theory in r²SCAN+rVV10 by our DFT code, on one shifted k-point, with the ions' part from the harmonic modes at Γ. One soft mode can dominate that part in a cell.", "known_error": "These weren't checked against measurements, and defect levels in a quenched cell's gap can inflate them. In 99 chalcogenide cells the electronic constant was a median 6% above that of a method in VASP, and the static one 9%. In this cell, the program warned that the k-points may be too few for this response.", "electronic_dielectric_constant": 8.37, "static_dielectric_constant": 16.5, "mean_born_charges_e": {"Ge": 2.51, "Sb": 2.56, "Se": -0.52}}, "run_times": ["r²SCAN+rVV10 relaxation, perturbation theory with a field and Allen–Feldman sums in our DFT code (100 atoms): 1,559 s on 16 vCPUs (AMD EPYC)."]}